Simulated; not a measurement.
{"formula": "Ba3CaIr2O9", "space_group": "P-3m1", "property": "shifts of the vibrations at Γ with pressure", "method": {"name": "harmonic modes at Γ, from force constants by displacements in r²SCAN, in cells with 2% less and more volume, with the shape and atoms relaxed, in the same magnetic order", "program": "The DFT code, with our own scripts for the modes and their slopes", "known_error": "In our only test on a metal, Sb, the slope was nearly twice the measured one, while in 14 insulators without moments, half of 62 measured slopes, all under 10 cm⁻¹ per GPa, were met within 0.4."}, "notes": ["A Grüneisen parameter is −d ln ν/d ln V, and a slope is that times the frequency over the bulk modulus, both at zero pressure and 0 K.", "In our tests, two codes' Grüneisen parameters differed by up to 0.15 for lines above 170 cm⁻¹, and mostly by up to 0.4 for those from 90 to 150, and none under 90 was compared. For a line near 90 cm⁻¹ that pressure softens fast, they were −5.9 and −4.4.", "In our tests on 20 non-magnetic metals in r²SCAN, 1.5 times the k-points along each axis changed the highest line's Grüneisen parameter by 3% or less in 18, and by 10 and 14% in the other two.", "The k-points can move a metal's low modes far: in our tests a denser mesh raised one by half in one metal, and made a large imaginary one real in another.", "The values leave out spin–orbit coupling.", "The remaining notes are on the crystal's structure and ground state.", "Without a U, r²SCAN can turn an insulating oxide or halide with moments into a metal.", "The magnetic orders were compared without spin–orbit coupling, which is strong on Ir, and can change which is lowest.", "r²SCAN can give a metal moments that are too large, or that the real one lacks, and can choose the wrong order."], "caution": "Some of these results are doubtful; see the notes after them.", "structure": {"cell": {"a": 5.826, "c": 7.165}, "sites": [["Ba", "1a", 0, 0, 0], ["Ba", "2d", "1/3", "2/3", 0.3349], ["Ca", "1b", 0, 0, 0.5], ["Ir", "2d", "1/3", "2/3", 0.8416], ["O", "3e", 0.5, 0, 0], ["O", "6i", 0.1787, 0.8213, 0.6861]], "relaxed_in": "r²SCAN", "starting_structure": "a calculated one from the Materials Project"}, "values": {"highest_mode_slope_cm-1_per_GPa": 6.4, "highest_mode_gruneisen_parameter": 1.17, "least_gruneisen_parameter_of_modes_from_50_cm-1": 0.6, "modes": [{"frequency_cm-1": 95, "symmetry": "A1g", "allowed_in": "Raman", "gruneisen_parameter": 2.8, "slope_cm-1_per_GPa": 1.9, "kinetic_energy_and_motion": "Ba 97%"}, {"frequency_cm-1": 100, "symmetry": "Eu", "allowed_in": "infrared", "gruneisen_parameter": 2.1, "slope_cm-1_per_GPa": 1.5, "kinetic_energy_and_motion": "Ba 89%"}, {"frequency_cm-1": 100, "symmetry": "Eg", "allowed_in": "Raman", "gruneisen_parameter": 2.2, "slope_cm-1_per_GPa": 1.6, "kinetic_energy_and_motion": "Ba 92%"}, {"frequency_cm-1": 100, "symmetry": "A2u", "allowed_in": "infrared", "gruneisen_parameter": 2.6, "slope_cm-1_per_GPa": 1.9, "kinetic_energy_and_motion": "Ba 94%"}, {"frequency_cm-1": 112, "symmetry": "A2u", "allowed_in": "infrared", "gruneisen_parameter": 2.6, "slope_cm-1_per_GPa": 2.0, "kinetic_energy_and_motion": "Ba 61%, Ir 30%"}, {"frequency_cm-1": 115, "symmetry": "Eu", "allowed_in": "infrared", "gruneisen_parameter": 2.5, "slope_cm-1_per_GPa": 2.0, "kinetic_energy_and_motion": "Ba 64%, Ir 25%"}, {"frequency_cm-1": 117, "symmetry": "A1u", "allowed_in": "neither Raman nor infrared", "gruneisen_parameter": 1.0, "slope_cm-1_per_GPa": 0.8, "kinetic_energy_and_motion": "O 100%"}, {"frequency_cm-1": 126, "symmetry": "Eu", "allowed_in": "infrared", "gruneisen_parameter": 1.4, "slope_cm-1_per_GPa": 1.3, "kinetic_energy_and_motion": "O 96%"}, {"frequency_cm-1": 148, "symmetry": "Eg", "allowed_in": "Raman", "gruneisen_parameter": 2.3, "slope_cm-1_per_GPa": 2.4, "kinetic_energy_and_motion": "Ir 50%, O 42%"}, {"frequency_cm-1": 194, "symmetry": "A1g", "allowed_in": "Raman", "gruneisen_parameter": 1.54, "slope_cm-1_per_GPa": 2.1, "kinetic_energy_and_motion": "Ir 85%"}, {"frequency_cm-1": 199, "symmetry": "A2g", "allowed_in": "neither Raman nor infrared", "gruneisen_parameter": 0.85, "slope_cm-1_per_GPa": 1.2, "kinetic_energy_and_motion": "O 100%"}, {"frequency_cm-1": 265, "symmetry": "Eg", "allowed_in": "Raman", "gruneisen_parameter": 0.85, "slope_cm-1_per_GPa": 1.6, "kinetic_energy_and_motion": "O 66%, Ir 34%"}, {"frequency_cm-1": 273, "symmetry": "Eu", "allowed_in": "infrared", "gruneisen_parameter": 1.91, "slope_cm-1_per_GPa": 3.7, "kinetic_energy_and_motion": "Ca 89%"}, {"frequency_cm-1": 274, "symmetry": "A2u", "allowed_in": "infrared", "gruneisen_parameter": 1.95, "slope_cm-1_per_GPa": 3.8, "kinetic_energy_and_motion": "Ca 82%, O 16%"}, {"frequency_cm-1": 286, "symmetry": "Eu", "allowed_in": "infrared", "gruneisen_parameter": 0.81, "slope_cm-1_per_GPa": 1.6, "kinetic_energy_and_motion": "O 99%"}, {"frequency_cm-1": 300, "symmetry": "A1u", "allowed_in": "neither Raman nor infrared", "gruneisen_parameter": 0.78, "slope_cm-1_per_GPa": 1.6, "kinetic_energy_and_motion": "O 100%"}, {"frequency_cm-1": 334, "symmetry": "Eu", "allowed_in": "infrared", "gruneisen_parameter": 0.65, "slope_cm-1_per_GPa": 1.5, "kinetic_energy_and_motion": "O 95%"}, {"frequency_cm-1": 336, "symmetry": "A2u", "allowed_in": "infrared", "gruneisen_parameter": 0.6, "slope_cm-1_per_GPa": 1.4, "kinetic_energy_and_motion": "O 75%"}, {"frequency_cm-1": 341, "symmetry": "Eg", "allowed_in": "Raman", "gruneisen_parameter": 0.61, "slope_cm-1_per_GPa": 1.5, "kinetic_energy_and_motion": "O 94%"}, {"frequency_cm-1": 342, "symmetry": "Eu", "allowed_in": "infrared", "gruneisen_parameter": 0.72, "slope_cm-1_per_GPa": 1.7, "kinetic_energy_and_motion": "O 80%, Ir 18%"}, {"frequency_cm-1": 352, "symmetry": "A2u", "allowed_in": "infrared", "gruneisen_parameter": 0.78, "slope_cm-1_per_GPa": 1.9, "kinetic_energy_and_motion": "O 92%"}, {"frequency_cm-1": 396, "symmetry": "A1g", "allowed_in": "Raman", "gruneisen_parameter": 0.67, "slope_cm-1_per_GPa": 1.9, "kinetic_energy_and_motion": "O 91%"}, {"frequency_cm-1": 561, "symmetry": "Eu", "allowed_in": "infrared", "gruneisen_parameter": 2.84, "slope_cm-1_per_GPa": 11.3, "kinetic_energy_and_motion": "O 97%; stretches Ir–O"}, {"frequency_cm-1": 564, "symmetry": "A2u", "allowed_in": "infrared", "gruneisen_parameter": 2.67, "slope_cm-1_per_GPa": 10.7, "kinetic_energy_and_motion": "O 95%; stretches Ir–O"}, {"frequency_cm-1": 628, "symmetry": "Eg", "allowed_in": "Raman", "gruneisen_parameter": 1.63, "slope_cm-1_per_GPa": 7.2, "kinetic_energy_and_motion": "O 96%; stretches Ir–O"}, {"frequency_cm-1": 634, "symmetry": "Eu", "allowed_in": "infrared", "gruneisen_parameter": 1.72, "slope_cm-1_per_GPa": 7.7, "kinetic_energy_and_motion": "O 96%; stretches Ir–O"}, {"frequency_cm-1": 663, "symmetry": "A2u", "allowed_in": "infrared", "gruneisen_parameter": 1.5, "slope_cm-1_per_GPa": 7.0, "kinetic_energy_and_motion": "O 97%; stretches Ir–O"}, {"frequency_cm-1": 772, "symmetry": "A1g", "allowed_in": "Raman", "gruneisen_parameter": 1.17, "slope_cm-1_per_GPa": 6.4, "kinetic_energy_and_motion": "O 97%; stretches Ir–O"}], "bulk_modulus_GPa": 141, "percent_change_of_axes_for_1_percent_of_volume": {"a": 0.32, "c": 0.36}}, "ground_state": {"method": "r²SCAN", "program": "dft", "energy_above_hull_meV_per_atom": 2, "magnetic_order": "antiferromagnetic", "kind_of_order_is_decided_in_this_method": false}, "notes_on_the_results": {"notes": ["If it's really a metal, free electrons largely hide the infrared lines.", "A separate calculation of its harmonic spectrum, by frozen waves, found no imaginary mode at its own wavevectors.", "The remaining notes are on the crystal's structure and ground state.", "The magnetic order is undecided, since the lowest states are too close to rank with confidence.", "The Ir ions lie on a symmetry axis and, by a rough count from the net moment, may have their d level partly filled, and no run started from a Jahn–Teller distortion that alternates from ion to ion. So r²SCAN could have missed a gap that needs such a distortion, or an order of the orbitals or charges.", "Spin–orbit coupling takes the ground state's density of states at the Fermi level from 0.16 to 0.21 per eV per atom.", "By the formula's charges, its Ir has four 5d electrons, and in an octahedron spin–orbit coupling usually leaves such an ion with no moment (J = 0). So the real crystal may well have no moments on Ir, and no order of them. In our tests K₂OsBr₆ and Ba₂YIrO₆ kept their moments even with the coupling, though both are really non-magnetic (Warzanowski et al., doi:10.1103/PhysRevB.108.125120, 2023; and Hammerath et al., arXiv:1707.06027, 2017)."]}, "run_times": {"this_property": ["r²SCAN relaxation in a fixed cell, 5 runs (30 atoms, 243 k-points, spin-polarised): from 32 s (2 steps) to 44 s (4 steps) on 16 vCPUs (AMD EPYC), summing to 3.2 min.", "r²SCAN finite-difference Γ-point phonons with their ground state, 3 runs (30 atoms, 243 k-points, spin-polarised): 58 to 94 min each on 16 vCPUs, summing to 4.0 h.", "Together these used 65 vCPU-hours."]}}